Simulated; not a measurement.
{"material": "amorphous Hf₅₇Al₃₇Zr₆ oxide", "family": "amorphous high-κ oxides", "design": {"base": "Hf", "second": "Al", "second_percent": 37, "third": "Zr", "third_percent": 6, "fourth": null, "fourth_percent": 0, "nitrogen": 0}, "nominal_atomic_percent": {"Al": 13.14, "Hf": 20.25, "O": 64.48, "Zr": 2.13}, "method": "One cell of this glass, which learned potentials quenched from the melt and DFT then relaxed. One cell's values scatter about the glass's. Springs kept the hot anions from pairing. So fast a quench leaves more disorder than a real glass has, and the composition may really crystallise or unmix. VASP then calculated the cells in r²SCAN+rVV10 at one k-point, without spin. A cell counts as relaxed if no force is over 0.15 eV/Å. A learned potential proposes how the ions follow a strain or a field, and directions in which it slides are pinned. That can leave one cell's modulus a fifth too high. The moduli are Voigt's averages, an upper bound. Neighbours are counted within 1.32 times the cation's usual distance to its three nearest anions, and their means are over the cations. The mean bond length averages each kind of bond's median. The formation energy is from the elements' crystals and molecules, whose runs had their own cutoff and k-meshes, with no correction. The electrons' responses are plain r²SCAN's. The spectrum is of independent electrons on a finer mesh, with the empty bands raised by HSE06's shift. Tauc's line is fitted where α is 30,000 to 200,000 per cm, and no gap is given where it ends well below the cells' lowest transitions. The index is at 633 nm, from ε∞ in a finite field, with that spectrum's dispersion.", "check_against_measurements": {"summary": "Against measurements on dense films and bulk glasses of oxides and oxynitrides, this method's mean error, and its root-mean-square error in a change, were: density 1% low and 5% (45 cases); Young's modulus 18% low and 21% (29 cases); index 1% high and 3% (34 cases); dielectric constant κ 3% low and 37% (76 cases); Tauc gap 13% low and 23% (31 cases, and 1 with no value). Over amorphous materials of all sorts, they were 1% high and 2% for 50 bond lengths, and 1% high and 13% for 53 coordination numbers. No formation energy or thermal conductivity was compared.", "properties": {"density": {"bar": "met", "least_change_taken_as_resolved": "12%"}, "Young's modulus": {"bar": "missed, with an error in a change of 21% (23% among films), against a bar of 11% and 64% for predicting no change", "least_change_taken_as_resolved": "26%"}, "refractive index": {"bar": "missed, with an error in a change of 4.1% among films, against a bar of 3.5% and 19% for predicting no change", "least_change_taken_as_resolved": "7%"}, "dielectric constant κ": {"bar": "missed, with an error in a change of 37% (45% among films), against a bar of 15% and 90% for predicting no change", "least_change_taken_as_resolved": "57%"}, "Tauc gap": {"bar": "missed, with an error in a change of 23%, against a bar of 9% and 39% for predicting no change", "least_change_taken_as_resolved": "26%"}, "mean bond length": {"bar": "missed, with an error in a change of 2.7% among films, against a bar of 2% and 22% for predicting no change", "least_change_taken_as_resolved": "4%"}, "mean coordination number": {"bar": "missed, with an error in a change of 13% (15% among films), against a bar of 10% and 69% for predicting no change", "least_change_taken_as_resolved": "17%"}}}, "atoms_in_the_cell": {"Al": 14, "Hf": 21, "O": 67, "Zr": 2}, "density_g_per_cm3": 7.537, "youngs_modulus_gpa": 128.92, "mean_coordination": 5.865, "mean_bond_length_angstrom": 2.021, "formation_energy_ev_per_atom": -3.538, "static_dielectric_constant": 22.848, "refractive_index": 2.003, "tauc_gap_ev": 5.382, "bulk_modulus_gpa": 94.817, "shear_modulus_gpa": 50.621, "electronic_dielectric_constant": 3.906, "hse06_gap_between_levels_at_gamma_ev": 5.21, "failures": [], "structure_from_the_learned_potential": {"cubic_cell_side_angstrom": 10.679, "positions_angstrom": {"Al": [[3.623, 6.013, 4.916], [0.041, 4.037, 8.906], [4.734, 8.901, 2.104], [2.901, 2.974, 5.196], [8.156, 1.126, 0.961], [4.931, 4.563, 9.108], [5.978, 5.069, 6.347], [5.055, 1.136, 0.721], [10.428, 9.917, 3.46], [2.694, 8.98, 4.326], [1.964, 10.061, 6.991], [2.426, 5.034, 7.383], [2.783, 9.712, 10.464], [4.199, 7.435, 8.722]], "Hf": [[6.235, 9.462, 9.26], [7.749, 8.893, 3.162], [9.611, 9.266, 6.766], [7.987, 3.948, 0.431], [7.909, 1.147, 8.325], [8.237, 6.126, 4.989], [10.304, 3.405, 2.949], [4.547, 0.576, 4.16], [2.646, 6.699, 1.754], [4.882, 3.643, 2.843], [0.672, 1.073, 9.612], [5.933, 6.363, 0.81], [5.522, 8.676, 5.79], [2.063, 1.287, 2.293], [2.676, 3.96, 0.392], [9.67, 6.679, 1.638], [9.456, 9.425, 10.203], [4.124, 1.964, 7.826], [8.107, 6.412, 8.975], [0.669, 6.74, 4.67], [10.481, 1.985, 5.984]], "O": [[4.007, 2.527, 1.246], [0.767, 6.602, 2.629], [3.266, 9.396, 5.979], [2.807, 8.279, 9.271], [2.756, 7.194, 3.952], [8.4, 2.539, 9.649], [6.565, 2.007, 0.705], [8.448, 1.429, 6.423], [1.07, 3.094, 9.997], [2.106, 5.862, 5.869], [10.585, 2.64, 7.832], [9.754, 7.425, 5.714], [0.248, 0.837, 2.984], [0.977, 8.629, 7.328], [3.898, 1.538, 5.876], [7.652, 9.668, 7.552], [6.455, 8.546, 1.708], [9.335, 4.932, 9.437], [2.71, 3.395, 6.957], [1.306, 3.104, 1.889], [3.213, 4.818, 2.282], [4.634, 7.009, 2.186], [7.397, 6.025, 7.084], [4.336, 5.276, 0.025], [9.906, 0.613, 0.341], [7.656, 10.654, 10.22], [9.57, 8.929, 2.154], [0.878, 8.79, 4.249], [5.969, 2.125, 3.793], [3.386, 2.26, 3.576], [9.794, 0.001, 8.498], [5.122, 8.587, 7.741], [4.573, 9.002, 3.935], [9.054, 9.992, 4.663], [7.974, 6.169, 0.518], [9.616, 7.821, 8.33], [0.506, 0.143, 6.185], [2.646, 10.581, 3.647], [4.58, 10.425, 10.26], [6.357, 4.543, 1.784], [3.052, 8.748, 1.308], [4.091, 4.343, 4.719], [2.426, 0.621, 8.222], [5.333, 7.671, 10.014], [4.976, 6.598, 5.83], [6.864, 4.727, 4.877], [1.802, 5.891, 0.119], [8.777, 2.587, 1.814], [9.229, 2.535, 4.435], [2.171, 0.683, 0.367], [7.158, 7.96, 4.954], [1.125, 2.952, 4.803], [6.25, 10.524, 5.102], [10.321, 7.566, 10.677], [7.806, 0.23, 2.567], [4.821, 0.089, 2.141], [8.297, 6.878, 3.093], [10.011, 5.176, 4.343], [3.801, 3.177, 9.419], [3.82, 5.814, 8.188], [9.734, 4.711, 1.507], [5.404, 3.818, 7.471], [5.88, 0.96, 8.248], [6.576, 5.046, 9.629], [0.977, 5.432, 8.263], [0.897, 9.582, 9.934], [7.746, 8.246, 9.847]], "Zr": [[0.909, 7.438, 9.076], [7.701, 1.22, 4.369]]}}, "structure_relaxed_by_dft": {"cubic_cell_side_angstrom": 10.583, "positions_angstrom": {"Al": [[3.525, 6.095, 5.069], [10.489, 3.948, 8.963], [4.7, 8.887, 2.084], [2.875, 2.929, 5.261], [8.107, 1.216, 0.904], [4.862, 4.494, 9.024], [5.75, 4.971, 6.186], [5.001, 1.214, 0.694], [10.362, 9.881, 3.335], [2.7, 8.961, 4.264], [1.963, 9.929, 6.935], [2.31, 4.883, 7.366], [2.778, 9.616, 10.332], [4.189, 7.35, 8.479]], "Hf": [[6.261, 9.403, 9.093], [7.667, 8.76, 3.008], [9.449, 9.187, 6.657], [7.802, 3.954, 0.45], [8.057, 1.276, 8.34], [8.069, 6.047, 4.854], [10.192, 3.32, 3.02], [4.588, 0.632, 4.123], [2.634, 6.646, 1.791], [4.974, 3.811, 3.102], [0.697, 1.049, 9.559], [5.852, 6.347, 0.764], [5.61, 8.736, 5.845], [2.15, 1.399, 2.301], [2.672, 3.934, 0.445], [9.665, 6.482, 1.512], [9.449, 9.373, 10.381], [4.186, 1.85, 7.832], [7.918, 6.423, 8.816], [0.611, 6.734, 4.651], [10.428, 1.946, 5.996]], "O": [[3.934, 2.516, 1.317], [0.75, 6.551, 2.643], [3.249, 9.336, 5.903], [2.824, 8.077, 9.265], [2.737, 7.17, 3.966], [8.607, 2.49, 9.842], [6.508, 2.1, 0.594], [8.538, 1.013, 6.367], [1.09, 3.042, 9.916], [1.979, 5.834, 5.913], [10.238, 2.534, 7.879], [9.529, 7.426, 5.51], [0.223, 0.977, 3.039], [0.956, 8.497, 7.207], [3.926, 1.515, 5.886], [7.364, 9.141, 7.211], [6.368, 8.493, 1.48], [9.121, 4.921, 9.335], [2.547, 3.217, 7.015], [1.304, 3.172, 1.928], [3.28, 4.824, 2.364], [4.627, 7.007, 2.183], [7.291, 5.801, 6.868], [4.222, 5.334, 10.577], [9.899, 0.674, 0.461], [7.641, 0.076, 10.067], [9.544, 8.882, 1.974], [0.882, 8.764, 4.141], [6.0, 2.139, 3.728], [3.446, 2.376, 3.639], [9.639, 10.473, 8.482], [4.852, 8.802, 7.716], [4.591, 9.008, 3.898], [8.951, 9.851, 4.457], [7.868, 6.191, 0.443], [9.512, 7.511, 8.043], [0.533, 0.109, 6.139], [2.638, 0.0, 3.631], [4.568, 10.38, 10.11], [6.271, 4.596, 1.77], [3.04, 8.696, 1.304], [4.034, 4.405, 4.99], [2.416, 0.54, 8.21], [5.671, 7.305, 9.458], [4.897, 6.674, 5.963], [6.493, 4.768, 4.552], [1.667, 5.767, 0.264], [8.518, 2.502, 2.142], [9.099, 2.659, 4.648], [2.173, 0.674, 0.407], [6.987, 7.814, 4.712], [1.128, 2.945, 4.786], [6.3, 10.501, 4.998], [10.231, 7.454, 10.491], [7.7, 0.149, 2.373], [4.794, 0.151, 2.094], [8.285, 6.801, 2.937], [9.883, 5.135, 4.294], [3.827, 3.075, 9.405], [3.725, 5.68, 8.084], [9.598, 4.53, 1.455], [5.327, 3.706, 7.385], [6.042, 0.953, 8.129], [6.512, 4.792, 9.576], [0.891, 5.277, 8.265], [0.91, 9.486, 9.856], [7.859, 8.31, 9.694]], "Zr": [[0.851, 7.303, 8.909], [7.769, 1.206, 4.146]]}}, "run_times": ["melt and quench on the learned potential PET-MAD-S 1.6 (with VASP's single points, to correct its pressure), 6 runs (96 to 104 atoms): 3,709 to 7,655 s each on 4 vCPUs (AMD EPYC, Intel Xeon).", "r²SCAN+rVV10 relaxation in VASP, 6 runs (96 to 104 atoms): 221 to 781 s each on 16 vCPUs (AMD EPYC, Intel Xeon).", "r²SCAN response to a field in VASP, 4 runs (96 to 104 atoms): 679 to 1,730 s each on 16 vCPUs (AMD EPYC, Intel Xeon).", "r²SCAN+rVV10 force constants in VASP, 4 runs (96 to 104 atoms): 613 to 805 s each on 16 vCPUs (AMD EPYC, Intel Xeon).", "r²SCAN+rVV10 elastic constants in VASP, 6 runs (96 to 104 atoms): 943 to 1,498 s each on 16 vCPUs (AMD EPYC).", "HSE06 levels in VASP, 4 runs (96 to 104 atoms): 176 to 244 s each on 16 vCPUs (AMD EPYC).", "r²SCAN optical spectrum in VASP, 4 runs (96 to 104 atoms): 468 to 826 s each on 16 vCPUs (AMD EPYC, Intel Xeon)."]}